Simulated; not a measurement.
{"formula": "C3H12BiCl3N6S3", "space_group": "Cc", "property": "electric field gradients and quadrupole couplings", "method": {"name": "r²SCAN+rVV10", "program": "dft", "known_error": "In our tests on 74 crystals, 83 quadrupole couplings of various elements lay typically 10% from the measured ones, and within 25% four times in five, though small ones can be far off."}, "notes": ["The gradients are for atoms at rest. Vzz is the tensor's principal value of largest size. A coupling is the size of eQVzz/h, for the isotope's tabulated quadrupole moment Q (Stone, IAEA, INDC(NDS)-0833, 2021, and for Bi arXiv:2503.19488). A site's number counts its element's sites in the structure's order. The gradients are calculated with harder PAW data than usual, which can change the gradients at elements other than Bi by about a tenth.", "Spin–orbit coupling is left out, which can move the gradients at and beside Bi. In our tests it moved some heavy elements' by next to nothing, and Bi's in Bi₂Se₃ by over half.", "Our tests had no ²H, and no ¹⁴N in a molecule. Where water or a CH₃, NH₃ or NH₄ group turns, a measured coupling is an average, and can be far smaller.", "The remaining notes are on the crystal's structure and ground state.", "Without spin–orbit coupling, the gap in r²SCAN+rVV10 of a compound of Pb, Bi or Po can be far wider than the real one, as it is in PbTe and Bi₂Te₃.", "With spin–orbit coupling a gap in r²SCAN+rVV10 is usually too narrow, so it needn't be nearer the real one than the gap without."], "caution": "Some of these results are doubtful; see the notes after them.", "values": {"sites": {"Bi": {"Vzz_1e21_V_per_m2": -4.02, "asymmetry": 0.62, "Vzz_axis": "along its bonds to Cl and S", "isotope": "209Bi", "quadrupole_coupling_size_MHz": 41.1, "highest_NQR_line_MHz": 6.62}, "C1": {"Vzz_1e21_V_per_m2": 3.9, "asymmetry": 0.01}, "C2": {"Vzz_1e21_V_per_m2": 3.68, "asymmetry": 0.15}, "C3": {"Vzz_1e21_V_per_m2": 3.85, "asymmetry": 0.04}, "N1": {"Vzz_1e21_V_per_m2": -7.2, "asymmetry": 0.31, "isotope": "14N", "quadrupole_coupling_size_MHz": 3.56, "highest_NQR_line_MHz": 2.94}, "N2": {"Vzz_1e21_V_per_m2": -6.77, "asymmetry": 0.32, "isotope": "14N", "quadrupole_coupling_size_MHz": 3.34, "highest_NQR_line_MHz": 2.78}, "N3": {"Vzz_1e21_V_per_m2": -6.33, "asymmetry": 0.38, "isotope": "14N", "quadrupole_coupling_size_MHz": 3.13, "highest_NQR_line_MHz": 2.65}, "N4": {"Vzz_1e21_V_per_m2": -7.03, "asymmetry": 0.31, "isotope": "14N", "quadrupole_coupling_size_MHz": 3.47, "highest_NQR_line_MHz": 2.88}, "N5": {"Vzz_1e21_V_per_m2": -6.56, "asymmetry": 0.39, "isotope": "14N", "quadrupole_coupling_size_MHz": 3.24, "highest_NQR_line_MHz": 2.75}, "N6": {"Vzz_1e21_V_per_m2": -6.15, "asymmetry": 0.43, "isotope": "14N", "quadrupole_coupling_size_MHz": 3.04, "highest_NQR_line_MHz": 2.61}, "H1": {"Vzz_1e21_V_per_m2": 3.4, "asymmetry": 0.17, "isotope": "2H", "quadrupole_coupling_size_MHz": 0.235, "highest_NQR_line_MHz": 0.186}, "H2": {"Vzz_1e21_V_per_m2": 3.24, "asymmetry": 0.19, "isotope": "2H", "quadrupole_coupling_size_MHz": 0.224, "highest_NQR_line_MHz": 0.178}, "H3": {"Vzz_1e21_V_per_m2": 3.49, "asymmetry": 0.17, "isotope": "2H", "quadrupole_coupling_size_MHz": 0.241, "highest_NQR_line_MHz": 0.191}, "H4": {"Vzz_1e21_V_per_m2": 3.32, "asymmetry": 0.16, "isotope": "2H", "quadrupole_coupling_size_MHz": 0.229, "highest_NQR_line_MHz": 0.181}, "H5": {"Vzz_1e21_V_per_m2": 3.26, "asymmetry": 0.17, "isotope": "2H", "quadrupole_coupling_size_MHz": 0.225, "highest_NQR_line_MHz": 0.178}, "H6": {"Vzz_1e21_V_per_m2": 3.57, "asymmetry": 0.17, "isotope": "2H", "quadrupole_coupling_size_MHz": 0.246, "highest_NQR_line_MHz": 0.195}, "H7": {"Vzz_1e21_V_per_m2": 3.48, "asymmetry": 0.16, "isotope": "2H", "quadrupole_coupling_size_MHz": 0.241, "highest_NQR_line_MHz": 0.19}, "H8": {"Vzz_1e21_V_per_m2": 3.17, "asymmetry": 0.18, "isotope": "2H", "quadrupole_coupling_size_MHz": 0.219, "highest_NQR_line_MHz": 0.174}, "H9": {"Vzz_1e21_V_per_m2": 3.4, "asymmetry": 0.17, "isotope": "2H", "quadrupole_coupling_size_MHz": 0.235, "highest_NQR_line_MHz": 0.186}, "H10": {"Vzz_1e21_V_per_m2": 3.45, "asymmetry": 0.17, "isotope": "2H", "quadrupole_coupling_size_MHz": 0.238, "highest_NQR_line_MHz": 0.189}, "H11": {"Vzz_1e21_V_per_m2": 3.25, "asymmetry": 0.17, "isotope": "2H", "quadrupole_coupling_size_MHz": 0.225, "highest_NQR_line_MHz": 0.178}, "H12": {"Vzz_1e21_V_per_m2": 3.2, "asymmetry": 0.17, "isotope": "2H", "quadrupole_coupling_size_MHz": 0.221, "highest_NQR_line_MHz": 0.175}, "S1": {"Vzz_1e21_V_per_m2": 20.3, "asymmetry": 0.93, "isotope": "33S", "quadrupole_coupling_size_MHz": 34.1, "highest_NQR_line_MHz": 19.4}, "S2": {"Vzz_1e21_V_per_m2": 20.7, "asymmetry": 0.94, "isotope": "33S", "quadrupole_coupling_size_MHz": 34.7, "highest_NQR_line_MHz": 19.7}, "S3": {"Vzz_1e21_V_per_m2": 20.6, "asymmetry": 0.83, "isotope": "33S", "quadrupole_coupling_size_MHz": 34.6, "highest_NQR_line_MHz": 19.2}, "Cl1": {"Vzz_1e21_V_per_m2": 7.66, "asymmetry": 0.1, "isotope": "35Cl", "quadrupole_coupling_size_MHz": 15.1, "highest_NQR_line_MHz": 7.57}, "Cl2": {"Vzz_1e21_V_per_m2": 8.69, "asymmetry": 0.11, "isotope": "35Cl", "quadrupole_coupling_size_MHz": 17.2, "highest_NQR_line_MHz": 8.6}, "Cl3": {"Vzz_1e21_V_per_m2": 6.03, "asymmetry": 0.19, "isotope": "35Cl", "quadrupole_coupling_size_MHz": 11.9, "highest_NQR_line_MHz": 5.99}}}, "structure": {"cell": {"a": 8.327, "b": 11.834, "c": 15.157, "beta": 91.91}, "sites": [["Bi", "4a", -0.003, 0.0654, 0.0026], ["C", "4a", 0.0659, 0.2182, 0.1943], ["C", "4a", 0.4096, 0.078, 0.9561], ["C", "4a", 0.4248, 0.2833, 0.3022], ["N", "4a", 0.0193, 0.2965, 0.7704], ["N", "4a", 0.1135, 0.1301, 0.2419], ["N", "4a", 0.3899, 0.3734, 0.2538], ["N", "4a", 0.4643, 0.208, 0.7275], ["N", "4a", 0.4721, 0.1753, 0.9825], ["N", "4a", 0.4743, 0.0182, 0.4827], ["H", "4a", 0.0736, 0.2858, 0.712], ["H", "4a", 0.0609, 0.1113, 0.2996], ["H", "4a", 0.0684, 0.3543, 0.8123], ["H", "4a", 0.0689, 0.3228, 0.5249], ["H", "4a", 0.0716, 0.4811, 0.0251], ["H", "4a", 0.1905, 0.074, 0.2165], ["H", "4a", 0.3179, 0.4341, 0.2776], ["H", "4a", 0.445, 0.3878, 0.1959], ["H", "4a", 0.411, 0.2238, 0.7855], ["H", "4a", 0.4085, 0.1525, 0.686], ["H", "4a", 0.4225, 0.2492, 0.9612], ["H", "4a", 0.425, 0.0929, 0.4628], ["S", "4a", 0.1428, 0.2421, 0.0913], ["S", "4a", 0.2436, 0.0775, 0.883], ["S", "4a", 0.3397, 0.2656, 0.4038], ["Cl", "4a", 0.154, 0.1015, 0.6016], ["Cl", "4a", 0.2527, 0.4248, 0.6204], ["Cl", "4a", 0.3358, 0.4072, 0.89]], "relaxed_in": "r²SCAN+rVV10", "starting_structure": "a measured one from the Crystallography Open Database"}, "ground_state": {"method": "r²SCAN+rVV10", "program": "dft", "energy_above_hull_meV_per_atom": 79, "magnetic_order": "none"}, "notes_on_the_results": {"notes": ["By Löwdin's projections, Bi's p orbital along the axis of Vzz holds 0.67 electrons, and the two across it 0.66 each on average. These counts move charge from anions to cations, so they compare only between sites with like neighbours, and to about 0.03 electron. In our tests an imbalance of under 0.2 electron followed the gradient poorly.", "Where the asymmetry is near 1, Vzz's sign and axis say little."]}, "run_times": {"this_property": ["r²SCAN+rVV10 single point with electric field gradients (56 atoms, 75 k-points, 800 eV cutoff): 2.2 min on 16 vCPUs (Intel Xeon).", "r²SCAN+rVV10 single point (56 atoms, 75 k-points): 43 s on 16 vCPUs (AMD EPYC).", "Together these used 47 vCPU-minutes."]}}